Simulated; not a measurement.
{"formula": "Cr4GeTe8", "space_group": "F-43m", "property": "surface energy and work function", "of": {"face": "(1 1 0)", "termination": "CrTe2, with Cr2GeTe4 at 1.86 Å beneath it as cut"}, "method": {"name": "r²SCAN+rVV10 on a slab", "program": "dft", "known_error": "In our r²SCAN tests on four faces of Fe and Ni, work functions were 0.25 to 1.0 eV too low, and Fe's mean surface energy matched measurement; other magnets' are untested."}, "notes": ["The slab was started in the crystal's magnetic order, and no other was tried at the face.", "The surface stress is rough: in our test on one face of a metal, it went from 0.8 to 1.9 N/m with the mesh and the thickness.", "The moments are sizes, for each element's outermost atoms, however deep those lie. Each is within a sphere whose radius is about 0.4 of its atom's shortest bond, so a change in that bond at the face changes the value by that alone.", "The cut parts a slightly buckled plane of atoms, and a face that ends in the whole plane can have very different values.", "The cut breaks 6.7 Cr–Te (2.79 Å) and 2.2 Ge–Te (2.68 Å) bonds per nm², for the two new faces together.", "The slab is bare and stoichiometric. A learned potential (PET-OMat) chose its cut and starting positions, from which r²SCAN+rVV10 relaxed it. A reconstruction may have been missed, and no other thickness was tried.", "The values leave out spin–orbit coupling.", "The remaining notes are on the crystal's structure and ground state.", "r²SCAN+rVV10 can give a metal moments that are too large, or that the real one lacks, and can choose the wrong order."], "caution": "Some of these results are doubtful; see the notes after them.", "values": {"surface_energy_J_per_m2": 0.68, "work_function_eV": 5.12, "tensile_surface_stress_averaged_over_directions_N_per_m": -0.2, "outer_atoms_move_out_from_slab_middle_A": {"Te": 0.09, "Cr": -1.38}, "moment_within_spheres_of_topmost_atoms_μB": {"Cr": 2.53}, "their_moment_within_spheres_in_the_crystal_μB": {"Cr": 3.1}}, "structure": {"cell": {"a": 11.289}, "sites": [["Cr", "16e", 0.3823, 0.3823, 0.3823], ["Ge", "4a", 0, 0, 0], ["Te", "16e", 0.1371, 0.1371, 0.1371], ["Te", "16e", 0.6199, 0.6199, 0.6199]], "relaxed_in": "r²SCAN+rVV10", "starting_structure": "a calculated one, made by putting other elements into a structure from the Materials Project or the Crystallography Open Database and relaxing it with the learned potential PET-OMat", "slab": {"atoms": 39, "thickness_A": 12.0, "surface_cell": {"a": 7.98, "b": 11.29, "gamma": 90.0}}}, "ground_state": {"method": "r²SCAN+rVV10", "program": "dft", "energy_above_hull_meV_per_atom": 39, "magnetic_order": "ferromagnetic"}, "notes_on_the_results": {"notes": ["Relaxing forms new Cr–Te bonds of 2.64 Å in place of severed ones.", "It moves Cr atoms by up to 1.7 Å, so the values are of a face that has rearranged, and may no longer end as it was cut.", "Another cut of this face gives 0.56 J/m².", "The remaining notes are on the crystal's structure and ground state.", "The crystal's relaxation began in space group Imm2 with 13 atoms in the primitive cell, and ended within 0.03 Å of the higher symmetry of space group F-43m.", "Spin–orbit coupling takes the ground state's density of states at the Fermi level from 0.27 to 0.20 per eV per atom."]}, "run_times": {"this_property": ["The learned potential PET-OMat, first guess at the structure, which DFT may not use (13 atoms): 7 s on 4 vCPUs (AMD EPYC).", "The learned potential PET-OMat, screening and relaxations of candidate slabs, 3 runs (at most 96 atoms): from 75 s (1 face) to 1.8 min (7 faces) on 16 vCPUs (AMD EPYC), summing to 4.4 min.", "r²SCAN+rVV10 relaxation in a fixed cell, 5 runs (spin-polarised, cell with vacuum): from 69 s (26 atoms, 25 k-points, 5 steps) to 38 min (52 atoms, 15 k-points, 21 steps) on 16 vCPUs, summing to 51 min.", "r²SCAN+rVV10 single point, 9 runs (spin-polarised): from 64 s (13 atoms, 490 k-points) to 13 min (26 atoms, 280 k-points) on 16 vCPUs, summing to 38 min.", "Together these used 25 vCPU-hours.", "These runs were for 5 cuts of its faces together."]}}